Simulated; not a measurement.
{"formula": "Ag2B2SeS3", "space_group": "C2", "property": "Seebeck coefficient against doping and temperature", "of": {"carriers": "holes"}, "method": {"name": "Boltzmann equation at a constant relaxation time, on HSE06's bands with spin–orbit coupling, as our own script fitted them to its levels and r²SCAN's", "program": "The DFT code and BoltzTraP2 26.3.1", "known_error": "In our only tests with gaps over 1 eV in r²SCAN, on three oxides and TiCoSb, whose gaps reach 2.2 eV, it fell short of all 14 measured coefficients, typically by a third."}, "notes": ["BoltzTraP2 interpolated the bands from 491 k-points that symmetry leaves distinct, and misses further points near the edges by about 2 meV.", "Each mass is that of one parabolic band with as many holes and the same conductivity or Seebeck coefficient.", "The values without an axis are for grains of all orientations side by side. In so low a symmetry the axes are the conductivity's principal ones, which are found anew at each doping and temperature.", "While one sign of carrier conducts, the coefficient depends on how the relaxation time changes with energy, and not on its length. The second set of values has scattering in proportion to the density of states, which in doped crystals missed measurements by more, nearly always falling short, and sometimes had the wrong sign.", "Doping only moves the Fermi level in the static crystal's bands, which is crude at 10²¹ per cm³. Phonon drag and polarons are left out, and whether the crystal can be so doped or so heated isn't calculated.", "The remaining notes are on the crystal's structure and ground state.", "r²SCAN puts Cu's and Ag's filled d levels too high, so such a compound's gap is typically 0.6 to 1.1 eV too narrow, and can close."], "values": {"net_doping_per_cm3": [1e+18, 1e+19, 1e+20, 1e+21], "seebeck_coefficient_microvolt_per_K": {"300 K": [493, 301, 156, 94], "600 K": [674, 478, 296, 155], "900 K": [763, 566, 372, 197]}, "seebeck_coefficient_with_scattering_by_density_of_states_microvolt_per_K": {"300 K": [410, 219, 57, 27], "600 K": [528, 331, 149, 49], "900 K": [616, 419, 228, 87]}, "seebeck_coefficient_by_axis_microvolt_per_K": {"best conducting": {"300 K": [486, 292, 135, 105], "600 K": [671, 476, 306, 167], "900 K": [778, 580, 386, 206]}, "second": {"300 K": [498, 306, 165, 96], "600 K": [684, 487, 305, 158], "900 K": [769, 572, 377, 199]}, "third": {"300 K": [499, 309, 176, 74], "600 K": [666, 468, 274, 132], "900 K": [734, 536, 343, 177]}}, "conductivity_over_relaxation_time_1e18_per_ohm_m_s": {"300 K": [0.031, 0.31, 2.8, 24], "600 K": [0.026, 0.26, 2.5, 22], "900 K": [0.022, 0.22, 2.2, 20]}, "conductivity_over_relaxation_time_by_axis_1e18_per_ohm_m_s": {"best conducting": {"300 K": [0.038, 0.38, 3.3, 28], "600 K": [0.028, 0.28, 2.7, 26], "900 K": [0.025, 0.25, 2.5, 24]}, "second": {"300 K": [0.029, 0.29, 2.8, 26], "600 K": [0.026, 0.26, 2.6, 24], "900 K": [0.023, 0.23, 2.3, 22]}, "third": {"300 K": [0.025, 0.25, 2.4, 18], "600 K": [0.023, 0.23, 2.2, 16], "900 K": [0.018, 0.18, 1.7, 14]}}, "fermi_level_below_the_valence_band_top_eV": {"300 K": [-0.08, -0.02, 0.07, 0.2], "600 K": [-0.24, -0.12, 0.01, 0.17], "900 K": [-0.44, -0.26, -0.08, 0.13]}, "conductivity_mass_in_electron_masses": {"300 K": [0.91, 0.92, 1.0, 1.2], "600 K": [1.1, 1.1, 1.1, 1.3], "900 K": [1.3, 1.3, 1.3, 1.4]}, "seebeck_mass_in_electron_masses": {"300 K": [1.0, 1.0, 1.4, 3.3], "600 K": [2.0, 2.1, 2.3, 3.2], "900 K": [2.7, 2.7, 2.8, 3.1]}, "highest_power_factor_over_relaxation_time_1e10_W_per_m_K2_s": {"300 K": 21, "600 K": 54, "900 K": 78}, "doping_at_that_power_factor_per_cm3": {"300 K": 1e+21, "600 K": 1e+21, "900 K": 1e+21}, "seebeck_coefficient_at_that_power_factor_microvolt_per_K": {"300 K": 94, "600 K": 155, "900 K": 197}, "with_a_coefficient_of_at_least_100_microvolt_per_K": {"highest_power_factor_over_relaxation_time_1e10_W_per_m_K2_s": {"300 K": 21}, "doping_at_that_power_factor_per_cm3": {"300 K": 8e+20}, "seebeck_coefficient_at_that_power_factor_microvolt_per_K": {"300 K": 101}}, "gap_of_these_bands_eV": 2.71}, "structure": {"cell": {"a": 10.075, "b": 5.472, "c": 5.699, "beta": 121.21}, "sites": [["Ag", "4c", 0.1391, 0, 0.8991], ["B", "4c", 0.1289, 0.463, 0.3893], ["Se", "2a", 0, 0.6348, 0], ["S", "2b", 0, 0.296, 0.5], ["S", "4c", 0.2593, 0.2235, 0.3529]], "relaxed_in": "r²SCAN", "starting_structure": "a guess, made by putting other elements into a known structure and scaling its cell"}, "ground_state": {"method": "r²SCAN", "program": "dft", "energy_above_hull_meV_per_atom": 83, "magnetic_order": "none"}, "notes_on_the_results": {"notes": ["The bands are r²SCAN's, corrected by a fit to HSE06's own levels at 56 k-points. Near the edges the fit misses a point that is left out of it by about 3 meV, on average.", "The bands have a gap of 2.71 eV, against a gap of 2.14 eV in r²SCAN with spin–orbit coupling.", "Within 0.3 eV of their top, the valence bands have maxima at a point near k = (0.9, 0, −0.44) (2 valleys, in one spin–orbit branch), at the zone-boundary point k = (0.5, 0.5, 0) (2 valleys, 0.12 eV lower), at a point near k = (0.67, 0, −0.67) (2 valleys, in one spin–orbit branch, 0.13 eV lower), at Γ (one valley, 0.18 eV lower) and further off at other points. Here k is in the reciprocal axes of the conventional cell. Valleys with a barrier of under 15 meV between them count as one. Where the coupling parts the spins, a valley that is named for a point may lie beside it.", "The highest power factor is sought among the dopings of 10¹⁷ to 10²¹ per cm³ that give the coefficient the carriers' own sign, and leave the Fermi level within 0.5 eV of the gap. At 300, 600 and 900 K it is still rising at one of those limits. At 300 K its coefficient is under 100 μV/K in size, so the carriers' own conduction of heat would leave a poor thermoelectric."]}, "run_times": {"this_property": ["r²SCAN+SOC single point with band energies, 7 runs (8 atoms, 72 k-points): from 9 s (bands at 19 k-points) to 38 s (bands at 88 k-points) on 16 vCPUs (AMD EPYC), summing to 2.1 min.", "Gaussian-process model of a hybrid's correction to the bands, 3 runs: 2 to 3 s each on 4 vCPUs (AMD EPYC), summing to 7 s.", "HSE06+SOC single point with band energies, 2 runs (8 atoms, 36 k-points, light settings): 72 s (bands at 19 k-points) and 91 s (bands at 24 k-points) on 16 vCPUs (AMD EPYC).", "BoltzTraP2, band interpolation and Boltzmann transport (8 atoms, 10 bands, 491 irreducible k-points): 8 s on 4 vCPUs (Intel Xeon).", "BoltzTraP2, band interpolation and search for valleys (8 atoms, 10 bands, 491 irreducible k-points): 5 s on 4 vCPUs (Intel Xeon).", "Together these used 79 vCPU-minutes."]}}